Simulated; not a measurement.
{"formula": "Ba6PdAs2", "space_group": "C2/m", "property": "relaxed structure and formation energy", "method": {"name": "r²SCAN+rVV10", "program": "dft", "known_error": "On layered crystals in our tests, it missed measured formation enthalpies by 0.08 eV per atom and volumes by 1.9% on average. Its competing phases and elements may have used any of our builds. Put on one zero, their energies agreed within 0.13 meV per atom in nine of ten, but about one magnetic run in fifty ended in another state."}, "notes": ["A learned potential took the relaxation's first steps, and DFT finished it. No distortion of lower symmetry was looked for, except any that an order of spins or orbitals brings, so the crystal may be unstable against one.", "In our tests the cohesive energies of 22 transition metals missed by 0.4 eV per atom on average, and a compound carries its elements' errors in proportion.", "A label such as Ba1 counts that element's sites, in the structure's order.", "The formation energy is relative to bcc Ba, fcc Pd (ferromagnetic in r²SCAN+rVV10, unlike the real metal; the moments lower that metal by about 10 meV per Pd atom) and grey As.", "Our list of phases has no other structure of this formula, so none was compared."], "caution": "Some of these results are doubtful; see the notes after them.", "structure": {"cell": {"a": 20.724, "b": 4.702, "c": 9.359, "beta": 103.98}, "sites": [["Ba", "4i", 0.1578, 0, 0.0928], ["Ba", "4i", 0.1732, 0, 0.5744], ["Ba", "4i", 0.4934, 0, 0.7619], ["Pd", "2a", 0, 0, 0], ["As", "4i", 0.3345, 0, 0.6678]], "relaxed_in": "r²SCAN+rVV10", "before_relaxation": {"source": "a calculated one from the Alexandria database", "space_group": "C2/m", "cell": {"a": 20.933, "b": 4.747, "c": 9.624, "beta": 103.87}, "sites": [["Ba", "4i", 0.1577, 0, 0.1006], ["Ba", "4i", 0.1727, 0, 0.572], ["Ba", "4i", 0.4928, 0, 0.7648], ["Pd", "2a", 0, 0, 0], ["As", "4i", 0.3334, 0, 0.663]]}}, "values": {"formation_energy_eV_per_atom": -0.842, "energy_above_hull_meV_per_atom": 62, "cohesive_energy_eV_per_atom": 3.5, "band_gap_eV": 0.0, "states_at_fermi_level_per_eV_per_atom": 0.27, "unenhanced_sommerfeld_coefficient_mJ_per_K2_per_mol_of_atoms": 0.65, "density_g_per_cm3": 4.05, "volume_Å3_per_atom": 49.16, "magnetic_order": "antiferromagnetic", "kind_of_order_is_decided_in_this_method": true, "net_moment_μB_per_formula_unit": 0.0, "dimensions_of_bonding": 2, "is_polar": false, "nearest_neighbours_Å": {"Ba–Pd": 3.18, "Ba–As": 3.19}, "neighbours": {"Ba1": "1 Pd at 3.18 Å and 2 As at 3.22 Å", "Ba2": "3 As at 3.24 Å [BaAs₃, with angles of 93 and 94°]", "Ba3": "1 As at 3.19 Å and 2 Pd at 3.22 Å", "Pd": "6 Ba (2 at 3.18 and 4 at 3.22 Å) [octahedron, angles 86 to 94°]", "As": "6 Ba (1 at 3.19, 2 at 3.22 and 3 at 3.24 Å) [AsBa₆ octahedron, angles 86 to 94°]"}, "lowest_mixture_of_other_formulas": [{"formula": "Ba5As3", "space_group": "P6_3/mcm", "share_of_atoms": 0.593, "formation_energy_eV_per_atom": -1.288, "structure_is_from": "the Materials Project"}, {"formula": "Ba10Pd3", "space_group": "C2", "share_of_atoms": 0.241, "formation_energy_eV_per_atom": -0.3, "structure_is_from": "our own calculations"}, {"formula": "Ba2Pd", "space_group": "R3m", "share_of_atoms": 0.167, "formation_energy_eV_per_atom": -0.415, "structure_is_from": "OQMD"}], "energy_above_that_mixture_meV_per_atom": 62}, "notes_on_the_results": {"notes": ["The hull is built from a list of measured and predicted phases of these elements, in the same method. Most of those were relaxed by a learned potential and then loosely by DFT, which in a few left the potential's cell as it was. Unlike the crystal, the competing phases and elements weren't searched for opposed orders of spins that no one atom holds, which could lower some of them.", "The states at the Fermi level are averaged over about 0.1 eV. Its bands overlap so little that this average may be what gives it most of them, so they and the Sommerfeld coefficient are only rough.", "Through its 2 As, Ba1 shares an edge with 1 Ba, and corners with 8 Ba (Ba–As–Ba 86 to 180°). Through its 3 As, Ba2 shares edges with 3 Ba, and corners with 9 Ba (Ba–As–Ba 93 to 180°). Through its 1 As, Ba3 shares corners with 5 Ba (Ba–As–Ba 86 to 180°). That count leaves out Pd.", "The strongest bonds, judged by their lengths, form layers, and the shortest contact between those is Ba–Ba at 4.94 Å.", "Each spin is spread over several atoms or lies between them. The spin density's absolute value adds up to 1.85 μB per formula unit, and the moments within atomic spheres, without their signs, to 0.07. The state that counts as parallel spins has a net moment of 0.94 μB per formula unit, though part of that state's own spin density is opposed, so that its absolute value adds up to 1.99. DFT often gives a metal weak moments that the real one lacks, so this one's may not be real.", "It has no gap, as the valence and conduction bands overlap, by at least 0.12 eV."]}, "run_times": {"relaxation_and_ground_state": ["The learned potential PET-MAD, first guess at the structure, which DFT may not use (9 atoms): 13 s on 4 vCPUs (AMD EPYC).", "r²SCAN+rVV10 single point (9 atoms, 25 k-points, spin-polarised): 36 s on 4 vCPUs (AMD EPYC).", "r²SCAN+rVV10 single point, 10 runs (light settings): from 8 s (9 atoms, 96 k-points) to 2.0 min (18 atoms, 60 k-points, spin-polarised) on 16 vCPUs (AMD EPYC), summing to 5.3 min.", "r²SCAN+rVV10 relaxation, 4 runs (9 atoms): from 16 s (240 k-points, 2 steps) to 52 s (96 k-points, spin-polarised, 6 steps) on 16 vCPUs (AMD EPYC), summing to 2.2 min.", "r²SCAN+rVV10 single point, 18 runs (spin-polarised): from 18 s (9 atoms, 36 k-points, light settings) to 3.9 min (9 atoms, 240 k-points) on 4 vCPUs (Intel Xeon), summing to 31 min.", "r²SCAN+rVV10 single point, 4 runs (18 atoms, spin-polarised): from 47 s (120 k-points) to 3.8 min (135 k-points) on 16 vCPUs (Intel Xeon), summing to 7.2 min.", "r²SCAN+rVV10 relaxation (9 atoms, 96 k-points, spin-polarised, 5 steps): 9.7 min on 4 vCPUs (Intel Xeon).", "r²SCAN+rVV10 relaxation (9 atoms, 240 k-points, spin-polarised, 2 steps): 3.9 min on 16 vCPUs (Intel Xeon).", "r²SCAN+rVV10 single point with band energies (9 atoms, 240 k-points, bands at 178 k-points, spin-polarised): 3.5 min on 16 vCPUs (Intel Xeon).", "r²SCAN+rVV10 single point with band energies, 2 runs (9 atoms, 240 k-points, spin-polarised): 8.4 min (bands at 15 k-points) and 10 min (bands at 42 k-points) on 4 vCPUs (Intel Xeon).", "Together these used 9.9 vCPU-hours."]}}